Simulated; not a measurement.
{"formula": "SrRhPdSn2", "space_group": "P4/nmm", "property": "electric field gradients and quadrupole couplings", "method": {"name": "r²SCAN", "program": "our DFT code", "known_error": "In our tests on 74 crystals, 83 quadrupole couplings of various elements lay typically 10% from the measured ones, and within 25% four times in five, though small ones can be far off."}, "notes": ["The gradients are for atoms at rest. Vzz is the tensor's principal value of largest size. A coupling is the size of eQVzz/h, for the isotope's tabulated quadrupole moment Q (Stone, IAEA, INDC(NDS)-0833, 2021). A site's number counts its element's sites in the structure's order.", "Spin–orbit coupling is left out, which can move the gradients at and beside Sn. In our tests it moved some heavy elements' by next to nothing, and Bi's in Bi₂Se₃ by over half.", "The gradient at Pd is what is left of large parts that cancel. In our repeats of gradients over 0.3 × 10²¹ V/m² that passed our other checks, our DFT code's and VASP's sizes differed by over a quarter at 3 of 36 sites of Pd and 12 of 55 of Pt."], "caution": "Some of these results are doubtful; see the notes after them.", "structure": {"origin_choice": 2, "cell": {"a": 4.49, "c": 11.221}, "sites": [["Sr", "2c", 0.25, 0.25, 0.2437], ["Rh", "2a", 0.75, 0.25, 0], ["Pd", "2c", 0.25, 0.25, 0.6378], ["Sn", "2b", 0.75, 0.25, 0.5], ["Sn", "2c", 0.25, 0.25, 0.8787]], "relaxed_in": "r²SCAN", "starting_structure": "a calculated one from the Open Quantum Materials Database"}, "values": {"sites": {"Sr": {"Vzz_1e21_V_per_m2": 0.38, "asymmetry": 0.0, "isotope": "87Sr", "quadrupole_coupling_size_MHz": 2.79, "highest_NQR_line_MHz": 0.465}, "Rh": {"Vzz_1e21_V_per_m2": null}, "Pd": {"Vzz_1e21_V_per_m2": -3.57, "asymmetry": 0.0, "Vzz_axis": "along c (towards a neighbouring Sn)", "isotope": "105Pd", "quadrupole_coupling_size_MHz": 57.0, "highest_NQR_line_MHz": 17.1}, "Sn1": {"Vzz_1e21_V_per_m2": -15.1, "asymmetry": 0.0}, "Sn2": {"Vzz_1e21_V_per_m2": -4.27, "asymmetry": 0.0}}}, "ground_state": {"method": "r²SCAN", "program": "our DFT code", "energy_above_hull_meV_per_atom": 0, "magnetic_order": "none"}, "notes_on_the_results": {"notes": ["In 10²¹ V/m², Vzz comes out as +0.11 (asymmetry 0.00) at Rh. That isn't given as a value, since it changes much with the k-points.", "By Löwdin's projections, Pd's d orbitals hold 9.37 electrons, and dxy + dx²−y² − (dxz + dyz)/2 − dz² is −0.04, with z along the axis of Vzz. These counts move charge from anions to cations, so they compare only between sites with like neighbours, and to about 0.03 electron. A positive imbalance makes Vzz more positive, but uneven p orbitals, which aren't counted, often outweigh it.", "At Sr, Sn1 and Sn2, a coarser mesh of k-points may change the gradient by up to a quarter, or by 0.04 × 10²¹ V/m² where it is small."]}, "run_times": {"this_property": ["Our DFT code, r²SCAN single point with electric field gradients (10 atoms, 1,620 k-points): 18 s on 16 vCPUs (AMD EPYC).", "Our DFT code, r²SCAN single point with electric field gradients (10 atoms, 784 k-points): 31 s on 4 vCPUs (AMD EPYC).", "Our DFT code, r²SCAN single point (10 atoms, 384 k-points): 28 s on 4 vCPUs (AMD EPYC).", "Together these used 8.7 vCPU-minutes."]}}